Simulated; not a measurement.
{"formula": "MnIr5Ga4", "space_group": "P4/mmm", "property": "magnetocrystalline anisotropy and orbital moments", "method": {"name": "r²SCAN with spin–orbit coupling, in the projected form, by second variation, summed by tetrahedra", "program": "dft", "known_error": "On 20 ferromagnetic metals in our tests, given their measured structures and orders, it had the measured easy direction for 16 and the anisotropy constant within a factor of two for 10, but another order can reverse its sign. r²SCAN has no unique form for spins that can tilt. On 60 random magnets with small cells, in the DFT code but with smearing, older PAW data and coarser k-meshes, the spin–orbit part in its multicollinear form, which we trust less, differed from the projected form's by a median of 21%, and had the other sign for 6. In the projected form, second variation came within 10% of self-consistent runs for 56 of the 58 of those that had both."}, "notes": ["With so heavy an element, second variation can be a third off a self-consistent result.", "The anisotropy is for 0 K, and includes the dipolar energy. We haven't tested the orbital moments against measurements.", "An element's sites are numbered as they come in the structure.", "The remaining notes are on the crystal's structure and ground state.", "r²SCAN can give a metal moments that are too large, or that the real one lacks, and can choose the wrong order."], "structure": {"cell": {"a": 3.034, "c": 15.102}, "sites": [["Mn", "1a", 0, 0, 0], ["Ir", "1d", 0.5, 0.5, 0.5], ["Ir", "2h", 0.5, 0.5, 0.1043], ["Ir", "2h", 0.5, 0.5, 0.3017], ["Ga", "2g", 0, 0, 0.1974], ["Ga", "2g", 0, 0, 0.3994]], "relaxed_in": "r²SCAN", "starting_structure": "a calculated one from the Alexandria database"}, "values": {"anisotropy_constant_MJ_per_m3": 0.52, "anisotropy_energy_meV_per_magnetic_atom": 0.45, "easy_axis": "c", "direction_is_clear_of_the_k_point_error": true, "orbital_moments_μB": {"spins along c": {"Mn": 0.05, "Ir2": 0.004, "Ir3": 0.003}, "spins along a": {"Mn": 0.048, "Ir2": 0.011, "Ir3": 0.002}}}, "ground_state": {"method": "r²SCAN", "program": "dft", "energy_above_hull_meV_per_atom": 22, "magnetic_order": "antiferromagnetic"}, "notes_on_the_results": {"notes": ["In the calculated order, spins are parallel out to 13.57 Å, and opposed in all of the Mn–Mn pairs at 15.10 Å and in none at 15.17 Å. The real crystal's pattern can be another.", "Spin–orbit coupling is added to the collinear state by second variation. In r²SCAN the spin moments within atomic spheres are Mn ±3.93, Ir2 ±0.32 μB. The magnetic atoms are taken to be those of Mn.", "The easy axis is c. Spins at right angles to it, along a, cost 0.45 meV per magnetic atom more, so K = 0.52 MJ/m³, to within about 0.09 from the k-points and how they are summed.", "In meV per magnetic atom, the energy along a less that along c is made of +0.71 from spin–orbit coupling in second variation with smearing, −0.04 from removing the smearing and −0.23 from the dipolar fields between the atoms (without a sample's shape). Half the change in each element's spin–orbit energy is Mn +0.29, Ir +0.51, Ga +0.01. That splits what two elements cause together equally between them, and would add up to the first part if second order were exact.", "Orbital moments are means over a site's atoms, projected on orthogonalised (Löwdin) atomic orbitals, in second variation, and positive where parallel to the atom's spin.", "The dipolar part is summed over the spin density of the run without spin–orbit coupling. It leaves out each atom's field on itself, taking an atom to be all the points that lie nearest to it.", "In its projected form, r²SCAN sees the spin density only along the direction that is being tested, so a tilt of the spins away from that direction has no exchange field.", "The finest k-mesh has 4,374 points. The directions' energies are summed on it by tetrahedra, which have no smearing but converge more slowly with the k-mesh. The density, the spin and orbital moments and the elements' shares have a Gaussian smearing of 0.1 eV. The PAW data and the cutoff, of 627 eV, are the defaults of the DFT code."]}, "run_times": {"this_property": ["r²SCAN single point (20 atoms, 162 k-points, spin-polarised): 34 s on 8 vCPUs (Intel Xeon).", "NumPy and SciPy, dipolar sum over the spin density: 13 s on 8 vCPUs (Intel Xeon).", "r²SCAN single point with force-theorem magnetic anisotropy, continued from the converged state, 3 runs (20 atoms, 162 k-points, spin-polarised): from 2.1 min to 14 min (4,374-point k-mesh for the non-self-consistent bands) on 8 vCPUs (Intel Xeon), summing to 23 min.", "Together these used 3.1 vCPU-hours."]}}